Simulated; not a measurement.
{"step": "Ta(NH2)I4* → Ta(HI)(NH)I3*", "face": "ε-TaN(10-11)", "about": "Part of a network of reactions for the thermal atomic layer deposition of TaN on itself. The slab was cut from the crystal at rev-vdW-DF2's lattice (a = 5.210, c = 2.913 Å), and is 9.2 Å thick, with its lowest 58% of atoms held and N outermost. In rev-vdW-DF2 it had the lowest surface energy of 12 endings with the film's own formula, of 4 low-index faces that aren't polar, each in its smallest cell. In rev-vdW-DF2's tests of this slab with Cl, CO and an adatom, a finer k-mesh than the energies' moved an energy of adsorption by up to 0.02 eV (0.7%), a wider cell (where the site was the same) by 0.006 eV (0.3%), and more held layers by 0.03 eV (1.1%), where the percentages are of those energies' mean size. Vibrations are taken on a rigid slab, so by the reduced mass the stretch of a bond to one of its N, other than H's, can be a quarter or more too low. The film is taken to be this form of the crystal, though it may grow in another, or be amorphous.", "method": "Plane-wave PAW DFT in our DFT code. rev-vdW-DF2 made the structures and vibrations, from starts that learned potentials proposed, and r²SCAN+rVV10, optB88-vdW and RPBE are single points on those structures. optB88-vdW is close kin to rev-vdW-DF2, so their agreement shows little, and RPBE has no dispersion, so it binds large fragments too weakly. A star marks what is adsorbed. Each fragment is alone in its cell on a clean face, where a film that grows is crowded and rough. Energies are electronic, with no zero-point energy unless they say so. The slab is Ta48N48, with its lowest 56 atoms held, in a cell of 1.12 nm² by 27.5 Å, with a dipole correction. Its k-mesh is 2×2 shifted for structures and 3×3 shifted for energies, which are extrapolated from a Gaussian smearing of 0.2 eV. Each energy had a search for lower electronic states. rev-vdW-DF2's also tested for a magnet, and the other methods have spin only where it found one. Wavenumbers are with the slab held still, so by the reduced mass the stretch of a bond to one of its atoms is too low, by up to about half where that atom is much the lighter. Reactants and products are each at their lowest found, and apart, from runs that aren't among those timed here. Atoms count as bonded within 1.22 times the sum of their covalent radii plus 0.1 Å, and hollows of different stacking aren't told apart.", "search": "The learned potential PET-MAD began 36 scans and 80 guesses with the bonds half made, and refined the lowest. Another learned potential climbed from 32 copies of the lowest tops. A second search began from a low pose of Ta(NH2)I4* that DFT had relaxed. DFT tried 1 of the lowest paths, and a lower one may exist. Moves between sites and conformers are taken to be faster than the step. One calculator jumped between all these structures, which is the likely cause of any warning on its trajectory's energy.", "known_errors": ["Against 15 barriers of small molecules on Ru, Rh, Ir and NiAl, derived from measurements (three are those of functionals that match molecular beams, one of them RPBE), the mean absolute error was 0.41 eV (46% of the mean size) in rev-vdW-DF2, 0.50 (55%) in r²SCAN+rVV10, 0.35 (39%) in optB88-vdW and 0.16 (18%) in RPBE. On average rev-vdW-DF2 put the 7 from the gas 0.56 eV (77%) too low, the 5 splittings on the surface 0.29 eV (31%) too low and the 3 recombinations 0.28 eV (22%) too high. In rev-vdW-DF2, 29 differences between them of over 0.2 eV (0.87 on average) were 58% off, and 86% had the right sign. So rev-vdW-DF2 missed our pass mark (0.2 eV and 25%, with differences under 50% off and 85% right in sign). RPBE met it. Trends between faces are barely tested. No measured case had a halogen, a precursor or a large ligand, or was on Mo or a silicide.", "In all 26 whole reactions that were checked against tabulated enthalpies (of metal halides, carbonyls and RuO₄), all four methods put the way from the gaseous precursor to the film too far uphill, by a mean 1.6 to 1.9 eV a molecule (47% to 57% of the mean size). Their spread doesn't show this error, and how it's shared among the steps is unknown.", "A random 162 steps were searched again on PET-MAD alone, about three times as hard and from another seed. In rev-vdW-DF2 its top was over 0.1 eV lower (about 14% of a typical barrier) in 24, and that much higher in 11. Only 10 of the lower ones were converged saddles that lead to the products, and those were at most 0.5 eV lower.", "As a test of the program alone, VASP made r²SCAN+rVV10 single points on the same structures for 1099 steps of smaller fragments without spin. Its barriers differed from our DFT code's by a mean 0.004 eV (0.6% of their mean size), and by at most 0.03."], "outcome": "On the lowest proposed path DFT couldn't converge this step's saddle, so the barrier is only an estimate, which may be too high or too low. The top is no stationary point: DFT relaxed it with its reacting coordinates held where PET-MAD's path was highest, and with springs on any other bond within the adsorbate that was about to part. ", "in_rev-vdW-DF2": {"apart": {"Ta(NH2)I4*": "Ta to 1 N and 3 Ta; I to 2 Ta (×2); I to 1 Ta; N to 1 Ta"}, "at_the_top": {"bonds_to_the_slab_Å": {"Ta1–N(s)": [1.99], "Ta1–Ta(s)": [2.66, 3.2], "I2–Ta(s)": [3.08, 3.1, 3.46], "I3–Ta(s)": [3.27, 3.29], "I4–Ta(s)": [3.1], "N6–Ta(s)": [2.05]}, "own_bonds_Å": {"Ta1–I2": 3.38, "Ta1–I3": 3.4, "Ta1–I4": 2.94, "Ta1–I5": 2.76, "Ta1–N6": 1.92, "I3–H7": 1.63, "N6–H8": 1.02}, "bader_charge_e": -0.67, "bader_charges_e": {"Ta1": 1.68, "I2": -0.45, "I3": 0.07, "I4": -0.5, "I5": -0.52, "N6": -1.32, "H7": -0.01, "H8": 0.38}, "work_function_eV": {"clean": 4.28, "with_it": 4.62}, "d_band_centre_of_the_bonded_atoms_when_clean_eV": 0.92, "largest_move_of_a_slab_atom_Å": 0.14, "wavenumbers_cm-1": "406i 43i 26 29 30 37 47 55 70 79 83 86 93 117 131 194 202 259 474 618 695 727 2099 3376", "structure_Å": "Ta1 0.00 0.00 1.69; I2 -1.82 -2.85 1.70; I3 -0.56 3.34 1.93; I4 2.73 -1.07 1.97; I5 -0.12 0.37 4.42; N6 -1.88 0.31 1.44; H7 -1.92 2.50 2.25; H8 -2.78 0.33 1.93; Ta(s) 1.94 0.08 -0.86; Ta(s) -1.41 0.20 -0.55; N(s) 0.44 1.12 0.10; Ta(s) -0.01 -2.44 -1.22; Ta(s) -3.56 -2.46 -0.84; Ta(s) -1.29 5.45 -0.48; Ta(s) -0.02 2.73 -1.23; Ta(s) 4.04 -2.39 -0.51"}}, "notes": ["Ta(HI)(NH)I3* has no energy, as it relaxed to Ta(NH)I2* + H* + 2 I*."], "run_times": ["a search for a fragment's poses with the learned potential PET-MAD (104 atoms): 830 s on 16 vCPUs (Intel Xeon).", "a search for a step's saddles with the learned potential PET-MAD, 2 runs (104 atoms): 3,016 to 5,442 s each on 16 vCPUs (AMD EPYC, Intel Xeon).", "rev-vdW-DF2 search for a saddle and its ends in our DFT code, with the learned potential PET-MAD choosing the steps (104 atoms): 2,158 s on 16 vCPUs (AMD EPYC).", "rev-vdW-DF2 relaxation of a slab in our DFT code (96 atoms): 72 s on 16 vCPUs (AMD EPYC).", "rev-vdW-DF2 single point on a slab in our DFT code, with a search for lower electronic states, 3 runs (96 to 104 atoms): 88 to 674 s each on 16 vCPUs (AMD EPYC, Intel Xeon).", "r²SCAN+rVV10 single point on a slab in our DFT code, with a search for lower electronic states, 2 runs (96 to 104 atoms): 280 to 404 s each on 16 vCPUs (AMD EPYC, Intel Xeon).", "optB88-vdW single point on a slab in our DFT code, with a search for lower electronic states, 2 runs (96 to 104 atoms): 89 to 127 s each on 16 vCPUs (AMD EPYC, Intel Xeon).", "RPBE single point on a slab in our DFT code, with a search for lower electronic states, 2 runs (96 to 104 atoms): 103 to 169 s each on 16 vCPUs (Intel Xeon).", "searches for saddles and their ends with a learned potential, and not DFT (104 atoms): 35 s on one shared H100.", "rev-vdW-DF2 force constants of an adsorbate by finite differences in our DFT code, 2 runs (104 atoms): 932 to 1,104 s each on 16 vCPUs (AMD EPYC, Intel Xeon)."]}